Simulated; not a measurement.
{"formula": "BaAl2Ti2O8", "space_group": "P-3", "property": "phonon spectrum", "method": {"name": "harmonic phonons by finite displacements in r²SCAN", "program": "The DFT code for the forces and phonopy 4.13 for the interpolation, with our own scripts for the force constants and sums", "known_error": "In our tests of r²SCAN on insulators without moments, the highest optical frequency at Γ, without any longitudinal shift, was typically 1.3% from the measured one (91 crystals) and the entropy at 298 K 1.2% (62), with nine in ten within about 6 and 4%, but one soft polar mode was 30% too low."}, "notes": ["The force constants are from frozen waves at 4 distinct wavevectors, on a superlattice that is at least 11 Å across.", "The LO–TO splitting is from Born charges and ε∞ found by perturbation theory with r²SCAN.", "The optical frequencies at Γ are without the shift of the longitudinal modes.", "The sums over the modes are given whether or not the crystal survives to each temperature, and leave out anharmonicity and thermal expansion.", "An instability between the calculated wavevectors could be missed, as could a weak one to a uniform strain.", "The Debye temperature is that of a Debye spectrum with the same mean frequency, and can lie far from the usual one, which rests on the sound waves.", "The dispersion's lines are in the reciprocal axes of the conventional cell, and run from Γ up to the wave that doubles the primitive cell. A point with * is interpolated, which is least sure for the lowest branches, and can make a real mode imaginary. At ζ = 0 the longitudinal modes have their shift for that direction.", "The remaining notes are on the crystal's structure and ground state.", "In a wide-gap oxide of Ti, V, Nb, Ta, Mo or W, the gap in r²SCAN is typically 0 to 15% below the measured edge of absorption, by our tests."], "values": {"has_imaginary_modes": false, "highest_frequency_cm-1": 1100, "optical_frequencies_at_gamma_cm-1": [84, 84, 88, 88, 116, 166, 166, 181, 181, 205, 207, 214, 275, 275, 318, 318, 367, 367, 373, 386, 386, 474, 533, 601, 601, 615, 615, 678, 747, 747, 747, 747, 812, 852, 950, 1013], "highest_longitudinal_frequency_at_gamma_cm-1": 1100, "frequencies_at_zone_boundary_cm-1": {"L": [17, 69, 79, 89, 99, 116, 134, 154, 155, 158, 199, 210, 232, 250, 253, 257, 265, 299, 306, 318, 337, 363, 388, 401, 464, 558, 603, 610, 624, 628, 642, 746, 746, 786, 808, 854, 867, 980, 1004], "M": [45, 64, 67, 79, 99, 120, 131, 158, 164, 167, 196, 221, 227, 240, 251, 259, 261, 291, 302, 324, 342, 364, 379, 396, 470, 544, 577, 626, 628, 639, 652, 746, 746, 784, 803, 869, 880, 971, 991], "A": [50, 50, 57, 57, 82, 82, 96, 113, 157, 157, 181, 190, 190, 224, 231, 290, 290, 307, 307, 369, 369, 372, 384, 384, 475, 595, 602, 602, 615, 615, 678, 747, 747, 747, 747, 815, 856, 951, 1100]}, "dispersion_cm-1": {"(ζ, 0, 0)": {"ζ = 0": [0, 0, 0, 84, 84, 88, 109, 116, 166, 166, 181, 182, 205, 207, 214, 275, 278, 318, 318, 367, 373, 386, 386, 396, 474, 533, 601, 612, 615, 615, 678, 747, 747, 747, 812, 852, 896, 950, 1013], "ζ = 1/4*": [36, 51, 73, 84, 94, 108, 125, 138, 154, 167, 176, 190, 210, 219, 222, 281, 288, 300, 313, 340, 360, 371, 385, 403, 469, 535, 591, 618, 622, 629, 665, 745, 747, 764, 810, 862, 887, 958, 1004], "ζ = 1/2": [45, 64, 67, 79, 99, 120, 131, 158, 164, 167, 196, 221, 227, 240, 251, 259, 261, 291, 302, 324, 342, 364, 379, 396, 470, 544, 577, 626, 628, 639, 652, 746, 746, 784, 803, 869, 880, 971, 991]}, "(ζ, ζ, 0)": {"ζ = 0": [0, 0, 0, 84, 84, 88, 109, 116, 166, 166, 181, 182, 205, 207, 214, 275, 278, 318, 318, 367, 373, 386, 386, 396, 474, 533, 601, 612, 615, 615, 678, 747, 747, 747, 812, 852, 896, 950, 1013], "ζ = 1/3*": [59, 59, 79, 103, 103, 130, 157, 157, 161, 189, 189, 194, 219, 219, 233, 253, 275, 302, 302, 337, 347, 347, 384, 427, 427, 556, 556, 630, 630, 631, 677, 749, 755, 793, 793, 869, 869, 980, 980], "ζ = 1/2": [45, 64, 67, 79, 99, 120, 131, 158, 164, 167, 196, 221, 227, 240, 251, 259, 261, 291, 302, 324, 342, 364, 379, 396, 470, 544, 577, 626, 628, 639, 652, 746, 746, 784, 803, 869, 880, 971, 991]}, "(0, 0, ζ)": {"ζ = 0": [0, 0, 0, 84, 84, 88, 88, 141, 166, 166, 181, 181, 206, 207, 214, 275, 275, 318, 318, 367, 367, 373, 386, 386, 482, 596, 601, 601, 615, 615, 678, 747, 747, 747, 747, 812, 858, 950, 1100], "ζ = 1/4*": [28, 28, 57, 74, 74, 86, 86, 134, 160, 160, 187, 187, 189, 217, 225, 281, 281, 313, 313, 368, 368, 372, 385, 385, 479, 596, 601, 601, 615, 615, 678, 747, 747, 747, 747, 814, 857, 950, 1100], "ζ = 1/2": [50, 50, 57, 57, 82, 82, 96, 113, 157, 157, 181, 190, 190, 224, 231, 290, 290, 307, 307, 369, 369, 372, 384, 384, 475, 595, 602, 602, 615, 615, 678, 747, 747, 747, 747, 815, 856, 951, 1100]}}, "density_of_states": {"bin_width_cm-1": 100, "percent_of_modes": [12, 18, 15, 15, 4, 5, 11, 8, 7, 3, 2]}, "mean_frequency_cm-1": 411, "mean_frequency_by_element_cm-1": {"Ba": 81, "Al": 474, "Ti": 389, "O": 443}, "debye_temperature_of_the_mean_frequency_K": 789, "widest_gap_cm-1": 66, "branch_groups": [{"branches": 25, "range_cm-1": [0, 482], "kinetic_energy_percent": {"O": 60, "Ti": 16, "Ba": 12, "Al": 12}}, {"branches": 6, "range_cm-1": [533, 678], "kinetic_energy_percent": {"O": 42, "Al": 39, "Ti": 19}}, {"branches": 6, "range_cm-1": [744, 896], "kinetic_energy_percent": {"O": 78, "Ti": 11, "Al": 11}}, {"branches": 2, "range_cm-1": [950, 1100], "kinetic_energy_percent": {"O": 86}}], "zero_point_energy_meV_per_atom": 76.5, "vibrational_free_energy_meV_per_atom": {"50 K": 76, "100 K": 74, "200 K": 64, "298 K": 47, "600 K": -38, "1000 K": -205}, "vibrational_entropy_J_per_K_mol_atoms": {"50 K": 1.9, "100 K": 5.8, "200 K": 13.4, "298 K": 19.7, "600 K": 33.9, "1000 K": 45.8}, "isochoric_heat_capacity_J_per_K_mol_atoms": {"50 K": 3.5, "100 K": 8.0, "200 K": 14.0, "298 K": 17.7, "600 K": 22.4, "1000 K": 23.9}, "isochoric_specific_heat_at_298_K_J_per_g_K": 0.555, "mean_on_site_force_constant_N_per_m": {"Ba": 70, "Al": 443, "Ti": 610, "O": 262}, "rms_displacement_along_one_axis_at_298_K_Å": {"Ba": 0.114, "Al": 0.088, "Ti": 0.086, "O": 0.114}, "rms_displacement_along_one_axis_at_0_K_Å": {"Ba": 0.042, "Al": 0.046, "Ti": 0.041, "O": 0.064}, "rms_displacement_by_axis_at_298_K_Å": {"Ba": {"c": 0.1, "perpendicular to c": 0.12}, "Al": {"c": 0.092, "perpendicular to c": 0.087}, "Ti": {"c": 0.089, "perpendicular to c": 0.085}, "O": {"c": 0.11, "perpendicular to c": 0.116}}}, "structure": {"cell": {"a": 5.543, "c": 7.996}, "sites": [["Ba", "1a", 0, 0, 0], ["Al", "2d", "1/3", "2/3", 0.2791], ["Ti", "2d", "1/3", "2/3", 0.716], ["O", "2d", "1/3", "2/3", 0.4961], ["O", "6g", 0.0062, 0.4122, 0.2012]], "relaxed_in": "r²SCAN", "starting_structure": "a calculated one, made by putting other elements into a structure from the Materials Project or the Crystallography Open Database and relaxing it with the learned potential PET-OMat"}, "ground_state": {"method": "r²SCAN", "program": "dft", "energy_above_hull_meV_per_atom": 60, "magnetic_order": "none"}, "notes_on_the_results": {"notes": ["The zone's boundary is listed only where a wave doubles the cell. The softest mode there has 51% of its kinetic energy on Ba, 27% on O and 14% on Ti, and moves the atoms mostly perpendicular to c."]}, "run_times": {"this_property": ["r²SCAN single point, 15 runs (13 atoms, 4×4×4 k-mesh): 8 to 16 s each on 4 vCPUs (AMD EPYC), summing to 3.6 min.", "r²SCAN single point, 49 runs (26 atoms, 32 k-points): 9 to 16 s each on 16 vCPUs (AMD EPYC), summing to 9.1 min.", "r²SCAN DFPT permittivity and Born charges with their ground state (13 atoms, 48 k-points, further k-points of its own for the field's response): 9 s on 16 vCPUs (AMD EPYC).", "phonopy, phonon spectrum and thermal properties from given force constants (13 atoms): 5 s on 4 vCPUs (AMD EPYC).", "phonopy, phonon density of states from given force constants (13 atoms): 3 s on 4 vCPUs (AMD EPYC).", "phonopy, phonon dispersion from given force constants (13 atoms): 1 s on 4 vCPUs (AMD EPYC).", "Together these used 2.7 vCPU-hours."]}}